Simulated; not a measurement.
{"formula": "Ba2Pt3O8", "space_group": "C2/m", "property": "infrared spectrum", "method": {"name": "r²SCAN, from the harmonic vibrations at Γ and the Born charges", "program": "dft", "known_error": "In our tests of r²SCAN on 200 measured infrared and Raman lines of 41 crystals, half of the frequencies were within 1.6% and nine in ten within 7%, soft ones worst, but no intensity was compared with a measurement."}, "notes": ["By symmetry, the optical modes are 10Ag + 8Bg, seen in Raman spectra alone; and 7Au + 11Bu, seen in infrared spectra alone.", "Only a few kinds of bond are examined in naming a mode's motion, so it may also stretch others.", "The lines are at their harmonic, transverse frequencies. Stability away from Γ wasn't calculated. Intensities are areas, averaged over directions and for a mole of the formula as it's written. A relative one has the largest as 100, and is null where symmetry forbids the line. Brackets give the direction of the field that is absorbed. Only the main shares of the kinetic energy are given.", "The values leave out spin–orbit coupling.", "The remaining notes are on the crystal's structure and ground state.", "In our tests on compounds of Rh, Ir, Pd, Pt or Au with oxygen or a halogen, the gap in r²SCAN was typically 30 to 50% narrower than HSE06's, which may itself be too wide."], "caution": "Some of these results are doubtful; see the notes after them.", "values": {"infrared_active_lines": 18, "strongest_line_cm-1": 487, "its_intensity_km_per_mol": 1540, "total_intensity_km_per_mol": 6785, "highest_polar_longitudinal_frequency_cm-1": 639, "lines": [{"frequency_cm-1": 98, "symmetry": "Au (∥ b)", "relative_intensity": 5, "raman_active": false, "kinetic_energy": "Ba 68%, Pt 28%"}, {"frequency_cm-1": 100, "symmetry": "Bu (⊥ b)", "relative_intensity": 4, "raman_active": false, "kinetic_energy": "Ba 53%, Pt 32%"}, {"frequency_cm-1": 102, "symmetry": "Bg", "relative_intensity": null, "raman_active": true, "kinetic_energy": "Ba 59%, Pt 33%"}, {"frequency_cm-1": 104, "symmetry": "Ag", "relative_intensity": null, "raman_active": true, "kinetic_energy": "Ba 98%"}, {"frequency_cm-1": 112, "symmetry": "Ag", "relative_intensity": null, "raman_active": true, "kinetic_energy": "Ba 99%"}, {"frequency_cm-1": 118, "symmetry": "Bu (⊥ b)", "relative_intensity": 8, "raman_active": false, "kinetic_energy": "Ba 50%, Pt 35%"}, {"frequency_cm-1": 144, "symmetry": "Bg", "relative_intensity": null, "raman_active": true, "kinetic_energy": "Pt 53%, Ba 31%, O 15%"}, {"frequency_cm-1": 148, "symmetry": "Bu (⊥ b)", "relative_intensity": 10, "raman_active": false, "kinetic_energy": "Pt 55%, Ba 37%"}, {"frequency_cm-1": 175, "symmetry": "Bg", "relative_intensity": null, "raman_active": true, "kinetic_energy": "Pt 81%"}, {"frequency_cm-1": 184, "symmetry": "Au (∥ b)", "relative_intensity": 3, "raman_active": false, "kinetic_energy": "Pt 88%"}, {"frequency_cm-1": 216, "symmetry": "Ag", "relative_intensity": null, "raman_active": true, "kinetic_energy": "O 93%"}, {"frequency_cm-1": 225, "symmetry": "Bu (⊥ b)", "relative_intensity": 1, "raman_active": false, "kinetic_energy": "Pt 58%, O 41%"}, {"frequency_cm-1": 235, "symmetry": "Bg", "relative_intensity": null, "raman_active": true, "kinetic_energy": "O 89%"}, {"frequency_cm-1": 257, "symmetry": "Ag", "relative_intensity": null, "raman_active": true, "kinetic_energy": "Pt 78%, O 20%"}, {"frequency_cm-1": 283, "symmetry": "Bu (⊥ b)", "relative_intensity": 0, "raman_active": false, "kinetic_energy": "Pt 58%, O 41%"}, {"frequency_cm-1": 296, "symmetry": "Au (∥ b)", "relative_intensity": 0, "raman_active": false, "kinetic_energy": "O 98%"}, {"frequency_cm-1": 319, "symmetry": "Ag", "relative_intensity": null, "raman_active": true, "kinetic_energy": "O 89%"}, {"frequency_cm-1": 350, "symmetry": "Bu (⊥ b)", "relative_intensity": 5, "raman_active": false, "kinetic_energy": "O 96%"}, {"frequency_cm-1": 433, "symmetry": "Bg", "relative_intensity": null, "raman_active": true, "kinetic_energy": "O 93%", "motion": "stretches Pt–O"}, {"frequency_cm-1": 460, "symmetry": "Bu (⊥ b)", "relative_intensity": 0, "raman_active": false, "kinetic_energy": "O 96%", "motion": "stretches Pt–O"}, {"frequency_cm-1": 473, "symmetry": "Ag", "relative_intensity": null, "raman_active": true, "kinetic_energy": "O 99%", "motion": "stretches Pt–O"}, {"frequency_cm-1": 487, "symmetry": "Bu (⊥ b)", "relative_intensity": 100, "raman_active": false, "kinetic_energy": "O 88%", "motion": "stretches Pt–O"}, {"frequency_cm-1": 487, "symmetry": "Au (∥ b)", "relative_intensity": 71, "raman_active": false, "kinetic_energy": "O 92%", "motion": "stretches Pt–O"}, {"frequency_cm-1": 507, "symmetry": "Bg", "relative_intensity": null, "raman_active": true, "kinetic_energy": "O 89%", "motion": "stretches Pt–O"}, {"frequency_cm-1": 518, "symmetry": "Au (∥ b)", "relative_intensity": 81, "raman_active": false, "kinetic_energy": "O 87%", "motion": "stretches Pt–O"}, {"frequency_cm-1": 534, "symmetry": "Bg", "relative_intensity": null, "raman_active": true, "kinetic_energy": "O 97%", "motion": "stretches Pt–O"}, {"frequency_cm-1": 535, "symmetry": "Ag", "relative_intensity": null, "raman_active": true, "kinetic_energy": "O 100%", "motion": "stretches Pt–O"}, {"frequency_cm-1": 537, "symmetry": "Bu (⊥ b)", "relative_intensity": 71, "raman_active": false, "kinetic_energy": "O 90%", "motion": "stretches Pt–O"}, {"frequency_cm-1": 557, "symmetry": "Ag", "relative_intensity": null, "raman_active": true, "kinetic_energy": "O 100%", "motion": "stretches Pt–O"}, {"frequency_cm-1": 562, "symmetry": "Au (∥ b)", "relative_intensity": 6, "raman_active": false, "kinetic_energy": "O 97%", "motion": "stretches Pt–O"}, {"frequency_cm-1": 563, "symmetry": "Bg", "relative_intensity": null, "raman_active": true, "kinetic_energy": "O 99%", "motion": "stretches Pt–O"}, {"frequency_cm-1": 581, "symmetry": "Bu (⊥ b)", "relative_intensity": 25, "raman_active": false, "kinetic_energy": "O 96%", "motion": "stretches Pt–O"}, {"frequency_cm-1": 590, "symmetry": "Bu (⊥ b)", "relative_intensity": 43, "raman_active": false, "kinetic_energy": "O 91%", "motion": "stretches Pt–O"}, {"frequency_cm-1": 599, "symmetry": "Au (∥ b)", "relative_intensity": 7, "raman_active": false, "kinetic_energy": "O 100%", "motion": "stretches Pt–O"}, {"frequency_cm-1": 603, "symmetry": "Ag", "relative_intensity": null, "raman_active": true, "kinetic_energy": "O 100%", "motion": "stretches Pt–O"}, {"frequency_cm-1": 644, "symmetry": "Ag", "relative_intensity": null, "raman_active": true, "kinetic_energy": "O 99%", "motion": "stretches Pt–O"}]}, "structure": {"cell": {"a": 12.284, "b": 6.353, "c": 5.442, "beta": 109.95}, "sites": [["Ba", "4i", 0.2812, 0, 0.8282], ["Pt", "2a", 0, 0, 0], ["Pt", "4h", 0, 0.2519, 0.5], ["O", "4i", 0.0845, 0, 0.3973], ["O", "4i", 0.4086, 0, 0.5499], ["O", "8j", 0.0927, 0.2213, 0.8863]], "relaxed_in": "r²SCAN", "starting_structure": "a calculated one from the Alexandria database"}, "ground_state": {"method": "r²SCAN", "program": "dft", "energy_above_hull_meV_per_atom": 36, "magnetic_order": "none"}, "notes_on_the_results": {"notes": ["The second strongest line, at 518 cm⁻¹, is 81% as strong as the strongest, so a small error could make them change places.", "The Born charges, as means over directions and each element's atoms, are 2.96 for Ba, 2.96 for Pt and −1.85 for O. A line's dipole needn't follow from the mean Born charges, since their principal values run from 2.43 to 3.95 for Ba, from 0.90 to 5.27 for Pt and from −2.60 to −0.53 for O.", "The remaining notes are on the crystal's structure and ground state.", "Learned potentials relaxed some other structures of this formula and put them higher, and DFT didn't calculate them, so one may still be lower."]}, "run_times": {"this_property": ["r²SCAN DFPT Γ-point phonons, permittivity and Born charges with their ground state (13 atoms, 120 k-points, further k-points of its own for the field's response): 2.1 min on 16 vCPUs (Intel Xeon)."]}}